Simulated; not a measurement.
{"property": "hyperfine couplings of a paramagnetic defect, as ESR and ENDOR would see them", "host": "hexagonal La₂O₃", "formula": "La2O3", "defect": "Zn on a site of La", "symbol": "Zn_La", "charge": -2, "spin_S": "1/2", "method": "Every coupling is calculated by DFT, and not measured, in the plane-wave PAW program VASP 6.6.1 (a patched build), with the tensors as in Szász, Hornos, Marsman and Gali (Phys. Rev. B 88, 075202). Each is under its method's name: the screened hybrid HSE06; DD-PBE0, an unscreened hybrid with a share of 1/ε∞ = 0.225 of exact exchange (with ε∞ from r²SCAN in our DFT code); the meta-GGA r²SCAN; or the GGA PBEsol. With less exact exchange a trapped carrier tends to spread further. The cell has 120 sites, on r²SCAN's lattice from our DFT code, with the Γ point alone, a cutoff of 400 eV and the PAW files La_GW, O and Zn_GW. The starting structure and the spin came from an earlier search over sites, shapes and spins, in r²SCAN and HSE06 in our DFT code. HSE06 relaxed it at that spin, aiming at forces under 0.05 eV/Å. Each method was then made self-consistent at that one structure and spin, from HSE06's orbitals. The contact term includes VASP's perturbative term for the core's polarisation at O, which VASP finds with a GGA's potential in every method. It leaves out the frozen core's polarisation at La and Zn. No quadrupole coupling is given for La, as the field gradient there depends too much on the PAW file or on spin–orbit coupling. The calculation is scalar-relativistic, with no spin–orbit coupling, and so has no g shift and no orbital term. It has no vibrations either. Nuclear spins, moments and abundances are from EasySpin's table, after Stone (IAEA INDC(NDS)-0658 and 0650). For Zn the quadrupole moment is from Stone's later table (INDC(NDS)-0833).", "lab_check": "For nuclei other than transition-metal guests' own, the method passed its check against 73 measured couplings of 45 centres: HSE06's median error in a coupling's size was 7%, with 65 within 30%. DD-PBE0's was 7%, r²SCAN's 10% and PBEsol's 19%. HSE06's median error in 16 measured quadrupole couplings' sizes was 8%, and 58 of 71 centres had the point group of their source's model. Signs weren't checked, and many of the measured values were read from abstracts or from others' tables. Another 8 measured centres have no finished calculation.", "known_error": "In tests in HSE06 on a few centres, the largest coupling of the atom with the most spin changed by up to 7% in a cell twice as large (5 centres, in SiC, AlN, Si₃N₄ and HfO₂), by up to 3% with a higher cutoff and finer grids (9 centres), and by under 1% when relaxed further (10). In the first two of those tests, weaker couplings changed by up to 11% and 6%. All of those were at the Γ point. For five more centres in smaller cells of InGaZnO₄, In₂O₃ and ZnO, three of them at a mean-value point, the higher cutoff and finer grids changed none by over 4%. In narrower gaps the spin reaches further, and the errors are larger: for Se⁺ in Si, in PBEsol, 512 sites on a mesh changed the nearest Si's coupling by about 20%, and a weaker one by over a factor of two. Each PAW file was tested on a few small radicals or free ions, against all-electron X2C in PySCF in the same functional, with the coupling's operator by our own code. Each isotope below has VASP's error in a for the worst test with s-like spin, and for the worst with pure p or d spin, whose a comes from polarisation alone, where there was such a test. Those errors are percentages of the all-electron HSE06 value, and a positive one lies on the side away from zero. With p or d spin, much of r²SCAN's and PBEsol's difference from HSE06 in a is this error in the core's treatment, so b and the atoms' spins compare the functionals more fairly. The field gradients weren't tested in that way. Quadrupole couplings of B, Zn, Ga, Ge and In may be somewhat off. Searching 47 defects again, with three times the random moves, found a state that was over 0.1 eV lower at 5 of their 154 stable charges (3%), all in oxides.", "definitions": "Couplings are for H = S·A·I, with the state's whole spin S, and include the sign of the isotope's magnetic moment. The isotropic part a is the contact term. The axial part b is half of the dipolar principal value of largest size, so an axial tensor has a + 2b along its axis and a − b across it. At g = 2, 28.0 MHz splits a line by 1 mT. Vzz is the electric field gradient's principal value of largest size, and η is |Vxx − Vyy|/|Vzz|. In the methods other than HSE06, b and Vzz are from the principal values whose axes lie nearest to HSE06's. An atom's spin is the net spin, in electrons, of all the space that is nearer to it than to any other atom, so a vacancy's is shared among its neighbours. The parts by angular momentum are those within its PAW sphere, which misses much of a diffuse orbital and can take in some of a neighbour's. Places are in Å from the defect's middle. They and the axes are in the Cartesian frame of the primitive cell below. A small v is a vacancy.", "notes": ["In the search this charge was never the lowest, at any Fermi level in the gap, so it would be seen only out of equilibrium, as after light or irradiation."], "structure_in_HSE06": {"in_words": "One Zn lies on a 7-fold site of La, with 3 O at 2.13 to 2.14 Å. Of the host's other atoms, these have drawn together: O–La from 3.68 to 2.62 Å.", "atoms_as_element_x_y_z_spin": ["Zn 0.00 0.00 0.00 0.48", "O 0.00 2.02 0.69 0.05", "O 1.75 -1.02 0.68 0.05", "O -1.75 -1.02 0.68 0.05", "O 2.31 1.36 -1.62 0.05", "O -2.31 1.36 -1.63 0.05", "O 0.00 -2.73 -1.61 0.04", "O 0.00 -0.01 3.37 0.00", "La 0.00 2.21 -3.00 0.04", "O 0.00 -0.06 -3.75 0.05", "La 1.96 -1.15 -3.04 0.04", "La -1.96 -1.15 -3.04 0.04", "La 3.81 0.04 -0.04 0.00", "La -3.82 0.04 -0.05 0.00"]}, "spin_on_all_atoms_by_element": {"HSE06": {"La": 0.15, "O": 0.37, "Zn": 0.48}, "DD-PBE0": {"La": 0.15, "O": 0.37, "Zn": 0.47}, "r²SCAN": {"La": 0.16, "O": 0.37, "Zn": 0.47}, "PBEsol": {"La": 0.19, "O": 0.39, "Zn": 0.43}}, "isotopes": {"⁶⁷Zn": {"I": "5/2", "γ/2π_MHz/T": 2.669, "Q_barn": 0.122, "natural_abundance_percent": 4.1, "tests_on_radicals": {"with s-like spin": {"all_electron_a_in_HSE06_MHz": 577, "VASP's_error_percent": {"HSE06": -2, "r²SCAN": -1, "PBEsol": 0}}, "VASP's_error_in_b_in_HSE06_percent": 3}}, "¹⁷O": {"I": "5/2", "γ/2π_MHz/T": -5.774, "Q_barn": -0.0256, "natural_abundance_percent": 0.038, "tests_on_radicals": {"with s-like spin": {"all_electron_a_in_HSE06_MHz": -275, "VASP's_error_percent": {"HSE06": 3, "r²SCAN": 15, "PBEsol": 6}}, "with pure p spin": {"all_electron_a_in_HSE06_MHz": -58.8, "VASP's_error_percent": {"HSE06": 5, "r²SCAN": 69, "PBEsol": 19}}, "VASP's_error_in_b_in_HSE06_percent": 2}}, "¹³⁹La": {"I": "7/2", "γ/2π_MHz/T": 6.061, "Q_barn": 0.2, "natural_abundance_percent": 99.91, "tests_on_radicals": {"with pure d spin": "none", "with s-like spin": {"all_electron_a_in_HSE06_MHz": 2920, "VASP's_error_percent": {"HSE06": -8, "r²SCAN": -11, "PBEsol": -17}}, "VASP's_error_in_b_in_HSE06_percent": -2}}}, "about_the_shells": "No symmetry was imposed on the runs. The approximate point group has those of the crystal's operations that keep the nearby atoms within 0.07 Å (0.2 Å in a flexible network, if its bonds match), and the main spins and their couplings within 15%, in HSE06 or on a mesh if one was run. Spins and tensors are averaged over it, since the supercell and its k-point often have less symmetry than the defect. Where they split like nuclei by more than that, the group found is too low. A shell is the nuclei of one element that lie about as far from the defect's middle and whose principal values match within about 5% of the largest, by symmetry or by chance. Its values are their mean, and its place, neighbours and axis are those of one of them. Only the defect's own atoms, those with the most spin and the most strongly coupled are given, and none that lies nearly as close to the defect's image in the next cell. The values are for one frozen structure, whose spin can be gathered on fewer atoms than ESR finds. A real centre that hops or tunnels between like distortions shows their average, and one on another of the host's sites may differ.", "approximate_point_group": "Cs", "shells": [{"nucleus": "⁶⁷Zn", "count": 1, "role": "the defect's own and the one with the most spin in HSE06", "place_Å": "0.00 0.00 0.00", "neighbours": "3 O at 2.13 to 2.14 Å", "spin_on_each_atom": {"HSE06": 0.477, "DD-PBE0": 0.473, "r²SCAN": 0.474, "PBEsol": 0.426}, "spin_in_its_sphere_in_HSE06": {"s": 0.188, "p": 0.052, "d": -0.002}, "isotropic_a_MHz": {"HSE06": 846, "DD-PBE0": 849, "r²SCAN": 887, "PBEsol": 838}, "axial_b_MHz": {"HSE06": 9.2, "DD-PBE0": 9.11, "r²SCAN": 9.36, "PBEsol": 7.46}, "principal_values_in_HSE06_MHz": [864, 837, 837], "axis_of_b_in_HSE06": "0.00 0.01 1.00", "quadrupole_coupling_eQVzz/h_MHz": {"HSE06": 5.34, "DD-PBE0": 5.62, "r²SCAN": 5.04, "PBEsol": 8.64}, "η_in_HSE06": 0.1}, {"nucleus": "¹⁷O", "count": 3, "place_Å": "1.75 -1.02 0.68", "from_the_nearest_atom_with_the_most_spin_Å": 2.14, "neighbours": "1 Zn at 2.14 Å and 3 La at 2.40 to 2.43 Å", "spin_on_each_atom": {"HSE06": 0.05, "DD-PBE0": 0.051, "r²SCAN": 0.05, "PBEsol": 0.054}, "spin_in_its_sphere_in_HSE06": {"s": 0.006, "p": 0.03}, "isotropic_a_MHz": {"HSE06": -55.4, "DD-PBE0": -55.6, "r²SCAN": -55.2, "PBEsol": -55.2}, "core's_part_of_a_in_HSE06_MHz": 4.07, "axial_b_MHz": {"HSE06": -5.95, "DD-PBE0": -6.07, "r²SCAN": -6.03, "PBEsol": -5.85}, "principal_values_in_HSE06_MHz": [-67.3, -49.5, -49.4], "axis_of_b_in_HSE06": "0.67 -0.38 0.63", "quadrupole_coupling_eQVzz/h_MHz": {"HSE06": -2.51, "DD-PBE0": -2.52, "r²SCAN": -2.55, "PBEsol": -2.63}, "η_in_HSE06": 0.25}, {"nucleus": "¹³⁹La", "count": 3, "place_Å": "0.00 2.21 -3.00", "from_the_nearest_atom_with_the_most_spin_Å": 3.73, "neighbours": "7 O at 2.38 to 2.82 Å", "spin_on_each_atom": {"HSE06": 0.036, "DD-PBE0": 0.036, "r²SCAN": 0.036, "PBEsol": 0.038}, "spin_in_its_sphere_in_HSE06": {"s": 0.001, "p": 0.002, "d": 0.01, "f": 0.003}, "isotropic_a_MHz": {"HSE06": 34.0, "DD-PBE0": 34.0, "r²SCAN": 28.9, "PBEsol": 36.3}, "axial_b_MHz": {"HSE06": 4.98, "DD-PBE0": 5.0, "r²SCAN": 5.07, "PBEsol": 4.4}, "principal_values_in_HSE06_MHz": [44.0, 29.2, 28.9], "axis_of_b_in_HSE06": "0.00 -0.53 0.85"}, {"nucleus": "¹³⁹La", "count": 1, "place_Å": "0.00 -0.05 -6.16", "from_the_nearest_atom_with_the_most_spin_Å": 6.16, "neighbours": "7 O at 2.34 to 2.76 Å", "spin_on_each_atom": {"HSE06": 0.003, "DD-PBE0": 0.003, "r²SCAN": 0.003, "PBEsol": 0.004}, "spin_in_its_sphere_in_HSE06": {"d": 0.001, "f": 0.001}, "isotropic_a_MHz": {"HSE06": 30.5, "DD-PBE0": 30.7, "r²SCAN": 28.5, "PBEsol": 33.7}, "axial_b_MHz": {"HSE06": 0.21, "DD-PBE0": 0.22, "r²SCAN": 0.27, "PBEsol": 0.18}, "principal_values_in_HSE06_MHz": [30.9, 30.3, 30.3], "axis_of_b_in_HSE06": "0.00 0.04 1.00"}, {"nucleus": "¹⁷O", "count": 3, "place_Å": "-2.31 1.36 -1.63", "from_the_nearest_atom_with_the_most_spin_Å": 3.13, "neighbours": "5 La at 2.38 to 2.90 Å", "spin_on_each_atom": {"HSE06": 0.045, "DD-PBE0": 0.045, "r²SCAN": 0.043, "PBEsol": 0.042}, "spin_in_its_sphere_in_HSE06": {"s": 0.003, "p": 0.018}, "isotropic_a_MHz": {"HSE06": -22.4, "DD-PBE0": -22.2, "r²SCAN": -23.2, "PBEsol": -18.7}, "core's_part_of_a_in_HSE06_MHz": 2.81, "axial_b_MHz": {"HSE06": -3.77, "DD-PBE0": -3.81, "r²SCAN": -4.09, "PBEsol": -3.5}, "principal_values_in_HSE06_MHz": [-29.9, -18.7, -18.6], "axis_of_b_in_HSE06": "0.74 -0.48 0.46", "quadrupole_coupling_eQVzz/h_MHz": {"HSE06": 1.44, "DD-PBE0": 1.43, "r²SCAN": 1.29, "PBEsol": 1.28}, "η_in_HSE06": 0.05}, {"nucleus": "¹³⁹La", "count": 1, "place_Å": "0.00 -4.60 -3.10", "from_the_nearest_atom_with_the_most_spin_Å": 5.54, "neighbours": "7 O at 2.39 to 2.73 Å", "spin_on_each_atom": {"HSE06": 0.003, "DD-PBE0": 0.003, "r²SCAN": 0.004, "PBEsol": 0.004}, "spin_in_its_sphere_in_HSE06": {"d": 0.001, "f": 0.001}, "isotropic_a_MHz": {"HSE06": 26.5, "DD-PBE0": 27.0, "r²SCAN": 27.6, "PBEsol": 34.5}, "axial_b_MHz": {"HSE06": 0.92, "DD-PBE0": 0.94, "r²SCAN": 0.98, "PBEsol": 1.0}, "principal_values_in_HSE06_MHz": [28.4, 25.9, 25.4], "axis_of_b_in_HSE06": "0.00 0.72 0.69"}, {"nucleus": "¹³⁹La", "count": 2, "place_Å": "-3.95 2.30 -3.08", "from_the_nearest_atom_with_the_most_spin_Å": 5.51, "neighbours": "7 O at 2.38 to 2.74 Å", "spin_on_each_atom": {"HSE06": 0.004, "DD-PBE0": 0.004, "r²SCAN": 0.004, "PBEsol": 0.005}, "spin_in_its_sphere_in_HSE06": {"d": 0.002, "f": 0.001}, "isotropic_a_MHz": {"HSE06": 24.4, "DD-PBE0": 24.9, "r²SCAN": 25.6, "PBEsol": 31.2}, "axial_b_MHz": {"HSE06": 1.11, "DD-PBE0": 1.14, "r²SCAN": 1.16, "PBEsol": 1.21}, "principal_values_in_HSE06_MHz": [26.6, 23.6, 23.0], "axis_of_b_in_HSE06": "0.60 -0.32 0.73"}, {"nucleus": "¹⁷O", "count": 1, "place_Å": "0.00 -0.06 -3.75", "from_the_nearest_atom_with_the_most_spin_Å": 3.75, "neighbours": "4 La at 2.35 to 2.41 Å", "spin_on_each_atom": {"HSE06": 0.052, "DD-PBE0": 0.052, "r²SCAN": 0.048, "PBEsol": 0.045}, "spin_in_its_sphere_in_HSE06": {"s": 0.001, "p": 0.016}, "isotropic_a_MHz": {"HSE06": -7.17, "DD-PBE0": -6.97, "r²SCAN": -8.18, "PBEsol": -4.78}, "core's_part_of_a_in_HSE06_MHz": 2.7, "axial_b_MHz": {"HSE06": -3.45, "DD-PBE0": -3.45, "r²SCAN": -3.72, "PBEsol": -2.8}, "principal_values_in_HSE06_MHz": [-14.1, -3.72, -3.7], "axis_of_b_in_HSE06": "0.00 0.01 1.00", "quadrupole_coupling_eQVzz/h_MHz": {"HSE06": -0.22, "DD-PBE0": -0.22, "r²SCAN": -0.21, "PBEsol": -0.21}, "η_in_HSE06": 0.28}], "agreement_between_methods": {"about": "Each is against HSE06. The overlap is 1 − Σ|s − s′|/Σ(|s| + |s′|) over all atoms, and is 1 where their spins are the same. The counts and the mean are over the shells above that have a principal value of 5 MHz or more in HSE06, and the mean is of the changes' sizes, in the principal value whose axis lies nearest to that of HSE06's largest. DD-PBE0 has nearly HSE06's share of exact exchange in this host, so their agreement is little test.", "DD-PBE0": {"overlap_of_the_atoms'_spins": 1.0, "shells_with_the_same_sign_of_a": "8 of 8", "same_strongest_shell": true, "mean_change_in_the_largest_principal_value_percent": 1}, "r²SCAN": {"overlap_of_the_atoms'_spins": 0.99, "shells_with_the_same_sign_of_a": "8 of 8", "same_strongest_shell": true, "mean_change_in_the_largest_principal_value_percent": 6}, "PBEsol": {"overlap_of_the_atoms'_spins": 0.93, "shells_with_the_same_sign_of_a": "8 of 8", "same_strongest_shell": true, "mean_change_in_the_largest_principal_value_percent": 14}}, "host_crystal": {"space_group": "P-3m1", "primitive_cell_Å": ["3.9352 0.0000 0.0000", "-1.9676 3.4080 0.0000", "0.0000 0.0000 6.1270"], "supercell_matrix": [[2, 4, 0], [2, -2, 0], [-1, -2, -2]], "nearest_image_Å": 13.6}, "run_times": ["a rough start in PBEsol or PBEsol+U, an HSE06 relaxation, and the couplings in HSE06 and then in the three other methods, in VASP (120 atoms): 6,890 s on 16 vCPUs (Intel Xeon)."]}